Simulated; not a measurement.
{"material": "amorphous SiO₂/largely crystalline HfO₂ with an oxide layer of 50% Ho and 50% Lu", "family": "dipole layers between amorphous silica and largely crystalline hafnia", "design": {"dopant": "Lu", "codopant": "Ho", "share": 50}, "added_cations_1e14_per_cm2": {"Ho": 3.63, "Lu": 3.63}, "method": "Learned potentials made this structure. NEP89 quenched the two films, and PET-MAD relaxed them, and then, with every mass set to 25 u, melted the middle of the stack at 5000 K, held it at 3200 K for 4.5 ps, cooled it to 1400 K in 9 ps and then to 100 K, and relaxed it. r²SCAN in our DFT code at 500 eV (PAW, Γ point, dipole correction) then relaxed it for up to 12 steps, towards 0.12 eV/Å. Atoms tagged 0 stayed where the potentials put them, and those tagged 2 moved as one body. The undoped stacks' and crystalline oxides' values were calculated beforehand in our DFT code, with the same PAW files. A threshold shift is the vacuum step of a blank, which is the same stack with a layer of HfO₂, less this stack's. The learned potential is poor for open 4f shells, so it melted Y in place of Ho, and only the DFT relaxation tells the two apart. There Ho is trivalent, with its 4f electrons held in the core, so their levels are left out of the gap.", "check_against_measurements": "This method missed its check: for six elements, differences between mean shifts were 0.32 V off, where 0.25 was allowed and predicting no change gives 0.44. That supports a large change's direction, and not its size. The other quantities are unchecked. No measured shift was compared for Ho. No measured shift was compared for Lu.", "limits": "There is no silicon channel, gate metal or fixed charge, and the layer was put at the interface by hand. The potentials have no explicit long-range electrostatics. PET-MAD's energies favour large dipoles more than r²SCAN's do, so it probably exaggerates differences between layers. The slab's free faces can set its gap. The melt's height is fixed by an assumed volume for each oxide, which the added thickness mostly repeats.", "note": "This is one small glass. Its step scatters from glass to glass by 0.6 to 1.2 V, depending on the layer, so only the mean of many is a prediction. A state's shares are as our DFT code divides it among the atoms, and another division would give other shares.", "caution": "Some of these results are doubtful; see the notes after them.", "zero_of_the_shifts": "The blank only adds HfO₂ to HfO₂, which should shift nothing, yet its vacuum step lies 0.26 ± 0.05 V from that of the stack with no layer, for an unknown cause. So the zero of these shifts is unsure by about that much, and those from the blank were mostly more negative than the measured ones. This layer's mean shift is negative from the blank and positive from the stack with no layer, so the calculation doesn't show which way it moves a threshold.", "threshold_shift_of_all_cells_V": {"mean": -0.219, "standard_error": 0.072, "cells": 128, "mean_from_the_stack_with_no_layer": 0.046}, "r2SCAN": {"vacuum_step_hafnia_less_silica_eV": -1.534, "slab_gap_eV": 3.558, "highest_filled_state_shares": {"O": 0.91, "Si": 0.0, "Hf": 0.01, "Lu": 0.06, "Ho": 0.02}, "lowest_empty_state_shares": {"O": 0.39, "Si": 0.0, "Hf": 0.6, "Lu": 0.0, "Ho": 0.0}, "threshold_shift_V": -0.036, "largest_force_left_eV_per_angstrom": 0.61, "dopants": {"Ho": {"effective_coordination_number": 5.52, "oxygen_bond_angstrom": 2.232, "share_of_its_oxygens_on_Si": 0.12, "share_of_its_oxygens_on_Hf": 0.76}, "Lu": {"effective_coordination_number": 5.27, "oxygen_bond_angstrom": 2.215, "share_of_its_oxygens_on_Si": 0.24, "share_of_its_oxygens_on_Hf": 0.71}}, "Si_O_Si_bridges": 45, "oxygens_on_one_Si": 6, "O_O_bonds": 0}, "structure_from_the_learned_potentials": {"cell_angstrom": [10.5, 10.5, 29.0], "elements": "O Si Si O O Si Si O O Si O O O O O O Si Si O O O O O Si O O O O O Si O O Si Si Si O O O O O Si O Si O O Si O Si O O O O O O Si Si Si O Si O Si O O O O O Si Si Si O O O O O O O Hf O O Hf Hf O Hf O Hf O O Hf O O O Hf O O Hf O Hf O O Hf O O O O Hf O O O Hf Hf O O O Hf O Hf O Hf O O O Hf O Hf O Hf O O O Hf O O Hf O O Hf O Hf O O O Hf O O O Lu Ho O Ho O O O Lu O O O Ho O O O Ho Lu Lu O", "tags": "01110110100100100000110011110000010110001101001101000110001101001101100012212112121121211212222111121122221221122221211121122112121112212211212211111111111111111111", "positions_angstrom": [[3.617, 1.126, 7.387], [9.816, 4.008, 11.719], [7.392, 0.252, 11.708], [7.815, 0.656, 10.156], [2.63, 7.328, 5.56], [7.034, 3.039, 11.616], [1.25, 1.838, 10.819], [6.095, 4.151, 5.797], [6.67, 4.404, 12.435], [1.507, 3.139, 6.183], [9.418, 0.23, 6.014], [2.074, 8.344, 10.03], [2.141, 4.634, 5.944], [0.182, 6.115, 6.006], [6.236, 3.028, 10.19], [10.441, 2.784, 5.851], [6.279, 2.517, 5.988], [1.749, 6.162, 6.336], [7.219, 9.412, 6.866], [8.988, 1.961, 7.937], [2.333, 7.066, 12.611], [10.318, 4.548, 13.154], [2.459, 2.173, 5.286], [8.832, 9.543, 6.967], [6.686, 1.6, 12.322], [4.528, 8.316, 11.048], [0.889, 9.428, 15.192], [0.498, 8.841, 12.062], [9.32, 8.074, 6.571], [2.61, 7.685, 8.656], [4.846, 8.746, 6.327], [6.202, 2.205, 7.586], [6.778, 5.261, 6.788], [9.384, 8.662, 12.264], [9.443, 6.507, 6.942], [10.472, 1.204, 10.038], [8.793, 10.175, 12.309], [1.699, 2.822, 7.778], [9.465, 6.393, 8.574], [7.808, 2.2, 5.536], [1.482, 7.74, 11.412], [5.729, 6.068, 10.672], [3.26, 8.761, 6.104], [9.07, 5.101, 10.772], [5.09, 1.649, 5.271], [9.194, 1.832, 6.312], [2.605, 1.798, 9.886], [5.141, 8.569, 12.532], [9.324, 9.931, 8.465], [8.669, 2.877, 11.662], [3.969, 6.852, 8.97], [2.619, 8.9, 7.581], [6.53, 4.688, 8.288], [1.653, 1.231, 12.217], [5.57, 5.627, 12.257], [3.077, 2.262, 8.414], [6.088, 8.315, 7.233], [6.265, 6.781, 6.743], [9.615, 6.491, 10.19], [0.788, 3.454, 11.106], [3.602, 1.123, 5.756], [8.967, 2.834, 16.208], [8.343, 5.433, 6.443], [1.749, 6.509, 7.944], [6.363, 9.585, 12.147], [0.651, 6.446, 10.801], [5.746, 3.326, 8.665], [9.136, 0.871, 9.191], [5.156, 7.386, 9.905], [5.972, 8.356, 8.866], [3.092, 10.142, 5.253], [4.138, 3.494, 8.514], [8.848, 9.446, 16.495], [0.25, 7.917, 21.723], [0.299, 9.669, 23.678], [3.884, 1.233, 17.919], [1.665, 9.667, 22.203], [6.896, 7.864, 18.194], [4.068, 7.887, 17.984], [6.914, 2.66, 22.222], [0.376, 7.884, 19.618], [5.502, 0.915, 21.733], [7.574, 2.737, 17.608], [4.028, 9.131, 13.528], [9.505, 4.411, 23.314], [1.43, 7.74, 17.895], [8.357, 9.664, 23.743], [0.097, 4.605, 19.572], [3.797, 4.177, 17.676], [8.025, 4.41, 21.935], [6.033, 2.662, 16.215], [6.913, 6.161, 22.221], [3.1, 9.665, 23.737], [8.359, 6.164, 23.743], [1.664, 2.666, 22.2], [6.718, 9.765, 20.073], [5.326, 7.881, 19.563], [2.227, 4.281, 14.584], [1.478, 6.122, 20.061], [6.917, 9.662, 22.217], [1.44, 9.641, 20.049], [3.541, 9.914, 15.961], [5.543, 2.66, 23.694], [5.498, 4.41, 21.735], [1.663, 6.167, 22.203], [2.78, 7.917, 21.919], [9.457, 9.297, 19.352], [8.028, 7.912, 21.93], [9.504, 7.913, 23.313], [5.29, 4.366, 19.557], [0.843, 6.617, 15.139], [5.499, 7.906, 21.734], [8.358, 2.66, 23.747], [9.506, 0.914, 23.312], [5.544, 6.159, 23.694], [9.876, 7.884, 15.453], [0.248, 4.416, 21.722], [5.26, 0.929, 19.627], [9.482, 6.401, 19.515], [8.827, 1.129, 18.283], [0.301, 2.666, 23.679], [2.512, 2.736, 18.44], [6.6, 2.604, 19.856], [4.247, 4.414, 23.315], [5.543, 9.663, 23.684], [2.938, 6.203, 17.881], [4.162, 6.045, 19.572], [2.782, 0.915, 21.917], [6.658, 6.089, 20.091], [4.247, 7.913, 23.315], [8.927, 6.439, 16.586], [6.518, 4.59, 17.928], [7.847, 9.7, 18.246], [2.778, 4.419, 21.919], [0.3, 6.164, 23.68], [4.877, 0.977, 16.213], [0.253, 0.92, 21.721], [4.248, 0.913, 23.314], [1.146, 2.762, 20.004], [3.968, 2.723, 19.89], [8.03, 0.913, 21.927], [7.932, 6.017, 18.268], [3.101, 2.666, 23.73], [3.101, 6.167, 23.734], [6.343, 0.58, 17.786], [10.474, 0.752, 19.624], [10.094, 0.865, 16.302], [5.736, 7.08, 13.032], [2.747, 9.655, 18.056], [1.241, 4.404, 17.874], [3.55, 6.263, 15.971], [8.901, 4.073, 18.678], [2.65, 7.89, 14.824], [9.063, 7.926, 13.653], [4.225, 9.707, 19.724], [3.786, 2.041, 14.991], [0.189, 4.223, 15.379], [4.234, 4.915, 12.858], [0.823, 2.034, 15.087], [1.238, 1.065, 17.906], [2.211, 0.672, 14.197], [4.178, 4.194, 15.331], [2.061, 4.914, 12.669], [8.914, 7.779, 10.927]]}, "structure_after_r2SCAN": {"cell_angstrom": [10.5, 10.5, 29.0], "elements": "O Si Si O O Si Si O O Si O O O O O O Si Si O O O O O Si O O O O O Si O O Si Si Si O O O O O Si O Si O O Si O Si O O O O O O Si Si Si O Si O Si O O O O O Si Si Si O O O O O O O Hf O O Hf Hf O Hf O Hf O O Hf O O O Hf O O Hf O Hf O O Hf O O O O Hf O O O Hf Hf O O O Hf O Hf O Hf O O O Hf O Hf O Hf O O O Hf O O Hf O O Hf O Hf O O O Hf O O O Lu Ho O Ho O O O Lu O O O Ho O O O Ho Lu Lu O", "tags": "01110110100100100000110011110000010110001101001101000110001101001101100012212112121121211212222111121122221221122221211121122112121112212211212211111111111111111111", "positions_angstrom": [[3.617, 1.126, 7.387], [9.748, 3.976, 11.598], [7.572, 0.198, 11.678], [7.868, 0.636, 10.136], [2.63, 7.328, 5.56], [6.966, 2.911, 11.581], [1.242, 1.851, 10.72], [6.095, 4.151, 5.797], [6.514, 4.21, 12.438], [1.507, 3.139, 6.183], [9.418, 0.23, 6.014], [2.1, 8.414, 9.99], [2.141, 4.634, 5.944], [0.182, 6.115, 6.006], [6.17, 2.922, 10.172], [10.441, 2.784, 5.851], [6.279, 2.517, 5.988], [1.749, 6.162, 6.336], [7.219, 9.412, 6.866], [8.988, 1.961, 7.937], [2.603, 7.248, 12.473], [10.12, 4.503, 13.06], [2.459, 2.173, 5.286], [8.832, 9.543, 6.967], [6.732, 1.451, 12.313], [4.715, 8.283, 11.163], [0.396, 9.432, 15.026], [0.612, 8.869, 12.096], [9.32, 8.074, 6.571], [2.61, 7.685, 8.656], [4.846, 8.746, 6.327], [6.202, 2.205, 7.586], [6.778, 5.261, 6.788], [9.481, 8.688, 12.192], [9.443, 6.507, 6.942], [10.504, 1.206, 9.92], [9.015, 10.265, 12.32], [1.699, 2.822, 7.778], [9.465, 6.393, 8.574], [7.808, 2.2, 5.536], [1.578, 7.804, 11.379], [5.622, 5.952, 10.634], [3.26, 8.761, 6.104], [9.066, 5.162, 10.727], [5.09, 1.649, 5.271], [9.194, 1.832, 6.312], [2.639, 1.812, 9.877], [5.578, 8.393, 12.55], [9.324, 9.931, 8.465], [8.598, 2.858, 11.495], [3.969, 6.852, 8.97], [2.619, 8.9, 7.581], [6.53, 4.688, 8.288], [1.588, 1.042, 12.003], [5.483, 5.475, 12.213], [3.077, 2.262, 8.414], [6.088, 8.315, 7.233], [6.265, 6.781, 6.743], [9.678, 6.534, 10.172], [0.715, 3.419, 11.048], [3.602, 1.123, 5.756], [8.464, 2.571, 15.649], [8.343, 5.433, 6.443], [1.749, 6.509, 7.944], [6.776, 9.344, 12.034], [0.707, 6.488, 10.862], [5.746, 3.326, 8.665], [9.154, 0.872, 9.152], [5.17, 7.357, 9.921], [5.972, 8.356, 8.866], [3.092, 10.142, 5.253], [4.138, 3.494, 8.514], [8.469, 9.024, 16.041], [-0.249, 7.614, 21.07], [-0.2, 9.365, 23.025], [3.442, 0.916, 17.221], [1.165, 9.364, 21.55], [6.386, 7.514, 17.547], [3.449, 7.669, 17.332], [6.414, 2.357, 21.568], [-0.164, 7.582, 18.991], [5.003, 0.612, 21.08], [7.122, 2.445, 17.041], [4.829, 9.015, 13.834], [9.006, 4.108, 22.66], [0.801, 7.465, 17.196], [7.858, 9.361, 23.09], [-0.36, 4.315, 18.962], [3.408, 3.871, 17.211], [7.526, 4.107, 21.282], [5.613, 2.239, 15.684], [6.414, 5.858, 21.568], [2.601, 9.362, 23.084], [7.86, 5.861, 23.09], [1.165, 2.363, 21.547], [6.175, 9.409, 19.449], [4.801, 7.619, 18.903], [1.962, 3.96, 14.594], [0.998, 5.857, 19.397], [6.417, 9.359, 21.564], [0.926, 9.327, 19.393], [2.957, 9.651, 15.419], [5.044, 2.357, 23.04], [4.999, 4.106, 21.082], [1.164, 5.864, 21.55], [2.28, 7.614, 21.266], [8.916, 9.007, 18.858], [7.529, 7.609, 21.276], [9.004, 7.61, 22.66], [4.838, 4.079, 18.901], [1.004, 6.496, 14.596], [5.0, 7.603, 21.081], [7.859, 2.357, 23.093], [9.006, 0.61, 22.659], [5.045, 5.855, 23.041], [9.95, 7.616, 15.251], [-0.251, 4.112, 21.068], [4.758, 0.603, 18.957], [8.963, 6.089, 18.983], [8.303, 0.802, 17.678], [-0.199, 2.363, 23.026], [2.092, 2.4, 17.827], [6.107, 2.315, 19.177], [3.747, 4.111, 22.662], [5.044, 9.359, 23.031], [2.49, 5.849, 17.252], [3.686, 5.8, 18.91], [2.283, 0.611, 21.264], [6.164, 5.751, 19.437], [3.748, 7.61, 22.662], [8.822, 6.031, 16.127], [6.073, 4.324, 17.24], [7.365, 9.34, 17.648], [2.278, 4.116, 21.266], [-0.2, 5.861, 23.026], [4.556, 0.483, 15.497], [-0.246, 0.617, 21.068], [3.749, 0.61, 22.66], [0.679, 2.469, 19.373], [3.487, 2.363, 19.296], [7.531, 0.61, 21.273], [7.503, 5.722, 17.627], [2.602, 2.362, 23.077], [2.602, 5.864, 23.081], [5.836, 0.128, 17.165], [9.965, 0.466, 19.0], [9.525, 0.54, 15.729], [5.977, 6.84, 12.962], [2.152, 9.439, 17.47], [0.831, 4.134, 17.296], [3.572, 5.903, 15.557], [8.451, 3.774, 18.091], [3.117, 7.699, 14.57], [9.103, 7.793, 13.451], [3.682, 9.421, 19.088], [3.495, 1.659, 14.4], [-0.23, 3.89, 15.185], [4.109, 4.923, 12.878], [0.293, 1.87, 14.699], [0.735, 0.8, 17.307], [1.696, 0.512, 13.965], [4.042, 3.781, 14.958], [1.775, 5.157, 12.961], [9.044, 7.911, 10.784]]}, "notes_on_the_results": {"known_limit": "Where our DFT code holds a lanthanide's 4f shell in the core, it uses pslibrary's PAW files with an added f projector. That projector was set by agreement with VASP, so a repeat in VASP isn't wholly independent. "}, "run_times": ["melt and quench of 2 cells with the learned potential PET-MAD, 64 runs (164 atoms): 3,390 to 8,119 s each on 4 vCPUs (AMD EPYC).", "r²SCAN relaxation in our DFT code, 128 runs (164 atoms): 139 to 1,400 s each on 16 vCPUs (AMD EPYC, Intel Xeon).", "HSE06 single point in our DFT code, 4 runs (164 atoms): 642 to 1,086 s each on 16 vCPUs (AMD EPYC, Intel Xeon)."]}